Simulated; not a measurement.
{"formula": "Tl8Se3Br2", "space_group": "C2/m", "property": "electric field gradients and quadrupole couplings", "method": {"name": "r²SCAN+rVV10", "program": "dft", "known_error": "In our tests on 74 crystals, 83 quadrupole couplings of various elements lay typically 10% from the measured ones, and within 25% four times in five, though small ones can be far off."}, "notes": ["The gradients are for atoms at rest. Vzz is the tensor's principal value of largest size. A coupling is the size of eQVzz/h, for the isotope's tabulated quadrupole moment Q (Stone, IAEA, INDC(NDS)-0833, 2021). A site's number counts its element's sites in the structure's order.", "Spin–orbit coupling is left out, which can move the gradients at and beside Tl. In our tests it moved some heavy elements' by next to nothing, and Bi's in Bi₂Se₃ by over half.", "We haven't compared a gradient at Tl1, Tl2 and Tl3 with measurement, so the known error doesn't cover it.", "The remaining notes are on the crystal's structure and ground state.", "Without spin–orbit coupling, a narrow gap in r²SCAN+rVV10 of a compound of Sb, Te, Hg or Tl can be too wide as well as too narrow.", "With spin–orbit coupling a gap in r²SCAN+rVV10 is usually too narrow, so it needn't be nearer the real one than the gap without."], "caution": "Some of these results are doubtful; see the notes after them.", "values": {"sites": {"Tl1": {"Vzz_1e21_V_per_m2": -11.2, "asymmetry": 0.84}, "Tl2": {"Vzz_1e21_V_per_m2": 17.1, "asymmetry": 0.69}, "Tl3": {"Vzz_1e21_V_per_m2": 15.1, "asymmetry": 0.74}, "Se1": {"Vzz_1e21_V_per_m2": 2.92, "asymmetry": 0.43}, "Se2": {"Vzz_1e21_V_per_m2": 3.76, "asymmetry": 0.49}, "Br": {"Vzz_1e21_V_per_m2": 4.18, "asymmetry": 0.72, "Vzz_axis": "at 18° to its shortest bond (to Tl)", "isotope": "79Br", "quadrupole_coupling_size_MHz": 31.2, "highest_NQR_line_MHz": 16.9}}}, "structure": {"cell": {"a": 14.717, "b": 8.228, "c": 7.454, "beta": 105.38}, "sites": [["Tl", "4i", 0.1333, 0, 0.7507], ["Tl", "4i", 0.4101, 0, 0.2332], ["Tl", "8j", 0.1175, 0.2711, 0.2177], ["Se", "2a", 0, 0, 0], ["Se", "4h", 0, 0.2398, 0.5], ["Br", "4i", 0.25, 0, 0.4115]], "relaxed_in": "r²SCAN+rVV10", "starting_structure": "a calculated one from the Alexandria database"}, "ground_state": {"method": "r²SCAN+rVV10", "program": "dft", "energy_above_hull_meV_per_atom": 76, "magnetic_order": "none"}, "notes_on_the_results": {"notes": ["By Löwdin's projections, Br's p orbital along the axis of Vzz holds 1.73 electrons, and the two across it 1.78 each on average. These counts move charge from anions to cations, so they compare only between sites with like neighbours, and to about 0.03 electron. In our tests an imbalance of under 0.2 electron followed the gradient poorly.", "Where the asymmetry is near 1, Vzz's sign and axis say little."]}, "run_times": {"this_property": ["r²SCAN+rVV10 single point with electric field gradients (13 atoms, 96 k-points): 12 s on 16 vCPUs (Intel Xeon).", "r²SCAN+rVV10 single point (13 atoms, 96 k-points): 10 s on 16 vCPUs (AMD EPYC).", "Together these used 5.9 vCPU-minutes."]}}